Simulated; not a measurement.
{"fragment": "Ru(acac)(CO)", "formula": "RuC6H7O3", "abbreviations": {"acac": "acetylacetonate, C5H7O2"}, "face": "RuAl(100)", "about": "Part of a network of reactions for the thermal atomic layer deposition of RuAl on itself. The slab was cut from the crystal at rev-vdW-DF2's lattice (a = 2.993 Å), and is 8.8 Å thick, with its lowest 57% of atoms held and Al outermost. In rev-vdW-DF2 it had the lowest surface energy of 8 endings of 5 low-index faces that aren't polar, each in its smallest cell, at chemical potentials midway between those of the film's equilibria with its two neighbouring solids. In rev-vdW-DF2's tests of this slab with Cl, CO and an adatom, a finer k-mesh than the energies' moved an energy of adsorption by up to 0.02 eV (0.9%), a wider cell (where the site was the same) by 0.02 eV (0.9%), and more held layers by 0.02 eV (1.2%), where the percentages are of those energies' mean size.", "method": "Plane-wave PAW DFT. rev-vdW-DF2 made the structures and vibrations, from starts that learned potentials proposed, and r²SCAN+rVV10, optB88-vdW and RPBE are single points on those structures. optB88-vdW is close kin to rev-vdW-DF2, so their agreement shows little, and RPBE has no dispersion, so it binds large fragments too weakly. A star marks what is adsorbed. Each fragment is alone in its cell on a clean face, where a film that grows is crowded and rough. Energies are electronic, with no zero-point energy unless they say so. The slab is Al72Ru54, with its lowest 72 atoms held, in a cell of 1.61 nm² by 27.5 Å, with a dipole correction. Its k-mesh is 2×2 shifted for structures and 3×3 for energies, which are extrapolated from a Gaussian smearing of 0.2 eV. Each energy had a search for lower electronic states. rev-vdW-DF2's also tested for a magnet, and the other methods have spin only where it found one. Free molecules and solids were relaxed in rev-vdW-DF2 too, in cells and meshes of their own, and each method has one cutoff for them and the slab. Atoms count as bonded within 1.22 times the sum of their covalent radii plus 0.1 Å, and hollows of different stacking aren't told apart. Wavenumbers are with the slab held still, so by the reduced mass the stretch of a bond to one of its atoms is too low, by up to about half where that atom is much the lighter.", "search": "The learned potential PET-MAD relaxed 112 starts, which were made by docking it at random sites. It then tried 96 changes to the lowest. Another learned potential relaxed 144 more starts. DFT relaxed 4 of the proposed structures.", "known_errors": ["Against 9 binding energies of H, O and small molecules on Ru, Rh and Ir, derived from measurements, the mean absolute error was 0.33 eV (29% of the mean size) in rev-vdW-DF2, 0.49 (43%) in r²SCAN+rVV10, 0.33 (29%) in optB88-vdW and 0.29 (25%) in RPBE. In rev-vdW-DF2, all of them were too strong. RPBE's error is mostly that of NH₃ and two alkanes, which it binds too weakly or not at all. In rev-vdW-DF2, 7 differences between them of over 0.2 eV (0.61 on average) were 25% off, and 100% had the right sign. So rev-vdW-DF2 missed our pass mark (0.2 eV and 25%, with differences under 50% off and 85% right in sign). Trends between faces are barely tested. No measured case had a halogen, a precursor or a large ligand, or was on Mo or a compound.", "In all 26 whole reactions that were checked against tabulated enthalpies (of metal halides, carbonyls and RuO₄), all four methods put the way from the gaseous precursor to the film too far uphill, by a mean 1.6 to 1.9 eV a molecule (47% to 57% of the mean size). Their spread doesn't show this error, and how it's shared among the steps is unknown.", "A random 75 early fragments were searched again, about three times as hard and from another seed. In rev-vdW-DF2 that found a state over 0.1 eV lower (3% of a mean formation energy) in 6 of them, by at most 0.8 eV. The larger ones among them had had about 50 to 65 starts on PET-MAD, where later ones have 112."], "first_starts_that_became_something_else_on_PET-MAD": {"Ru(CO)* + acac*": 4}, "formation_energy_eV": {"reaction": "Ru(solid) + 6 CH4(g) + 3 H2O(g) → Ru(acac)(CO)* + 11.5 H2(g)", "rev-vdW-DF2": 4.42, "r²SCAN+rVV10": 5.35, "optB88-vdW": 3.94, "RPBE": 6.62, "range": "2.68 eV, 53% of their mean size (1.41 eV without RPBE)", "signs": "agree"}, "in_rev-vdW-DF2": {"bonded": "Ru to 2 Al; O to 1 Al (×3)", "bonds_to_the_slab_Å": {"Ru1–Al(s)": [2.33, 2.44], "O7–Al(s)": [1.79], "O15–Al(s)": [1.79], "O17–Al(s)": [1.95]}, "own_bonds_Å": {"Ru1–C6": 2.26, "C2–C6": 1.51, "C6–O7": 1.35, "Ru1–C8": 2.19, "C6–C8": 1.45, "C8–C10": 1.42, "C10–C11": 1.51, "C10–O15": 1.33, "Ru1–C16": 1.79, "C16–O17": 1.25}, "bader_charge_e": -3.01, "bader_charges_e": {"Ru1": -0.57, "C2": 0.04, "C6": 0.56, "O7": -1.35, "C8": -0.12, "C10": 0.59, "C11": 0.03, "O15": -1.36, "C16": 0.48, "O17": -1.34}, "work_function_eV": {"clean": 3.39, "with_it": 3.83}, "largest_move_of_a_slab_atom_Å": 0.24, "poses_and_their_eV_above_it_on_the_structures_mesh": [["Ru to 2 Al; O to 1 Al (×3)", 0.0], ["Ru to 4 Al and 1 Ru; O to 1 Al (×2); C to 1 Al", 0.05], ["Ru to 4 Al and 1 Ru; O to 1 Al (×2)", 0.06]], "structure_Å": "Ru1 0.00 0.00 1.75; C2 -0.52 -2.50 3.69; H3 -1.29 -2.97 3.06; H4 -0.99 -1.75 4.33; H5 -0.07 -3.29 4.32; C6 0.57 -1.91 2.82; O7 1.15 -2.82 2.00; C8 1.31 -0.78 3.33; H9 0.92 -0.32 4.24; C10 2.48 -0.20 2.79; C11 3.06 1.03 3.44; H12 3.92 0.74 4.06; H13 3.45 1.72 2.67; H14 2.33 1.57 4.06; O15 3.34 -0.82 1.97; C16 -1.70 0.41 2.17; O17 -2.83 0.91 2.06; Al(s) 1.28 1.21 0.07; Al(s) -1.09 -1.15 0.04; Al(s) 1.14 -3.05 0.22; Al(s) 3.26 -0.97 0.19; Al(s) -3.09 1.09 0.14"}, "run_times": ["a search for a fragment's poses with the learned potential PET-MAD (143 atoms): 1,978 s on 16 vCPUs (AMD EPYC).", "relaxations with a learned potential, and not DFT (143 atoms): 34 s on one shared H100.", "rev-vdW-DF2 relaxation of a slab, 5 runs (126 to 143 atoms): 84 to 563 s each on 16 vCPUs (AMD EPYC).", "rev-vdW-DF2 single point on a slab, with a search for lower electronic states, 4 runs (126 to 143 atoms): 52 to 442 s each on 16 vCPUs (AMD EPYC).", "r²SCAN+rVV10 single point on a slab, with a search for lower electronic states, 2 runs (126 to 143 atoms): 325 to 326 s each on 16 vCPUs (AMD EPYC).", "optB88-vdW single point on a slab, with a search for lower electronic states, 2 runs (126 to 143 atoms): 91 to 132 s each on 16 vCPUs (AMD EPYC, Intel Xeon).", "RPBE single point on a slab, with a search for lower electronic states, 2 runs (126 to 143 atoms): 63 to 128 s each on 16 vCPUs (AMD EPYC).", "rev-vdW-DF2 force constants of an adsorbate by finite differences in the DFT code, 3 runs (143 atoms): 1,325 to 1,730 s each on 16 vCPUs (AMD EPYC)."]}